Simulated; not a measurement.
{"formula": "CaPt3Ge2", "space_group": "C2/m", "property": "band gap", "method": {"name": "HSE06, without phonons or spin–orbit coupling", "program": "dft", "known_error": "In our tests HSE06 closed several narrow gaps, of up to 0.3 eV, and an optical one of 0.75 eV. A zero can also be false where the real crystal has a lower symmetry."}, "values": {"band_gap_eV": 0.0, "band_gap_with_spin_orbit_eV": null}, "structure": {"cell": {"a": 16.507, "b": 4.032, "c": 10, "beta": 105.93}, "sites": [["Ca", "2a", 0, 0, 0], ["Ca", "4i", 0.1588, 0, 0.7022], ["Pt", "2d", 0, 0.5, 0.5], ["Pt", "4i", 0.0377, 0, 0.3246], ["Pt", "4i", 0.2193, 0, 0.393], ["Pt", "4i", 0.3251, 0, 0.0459], ["Pt", "4i", 0.3794, 0, 0.8009], ["Ge", "4i", 0.1971, 0, 0.1301], ["Ge", "4i", 0.3614, 0, 0.5446], ["Ge", "4i", 0.4609, 0, 0.2205]], "relaxed_in": "r²SCAN", "starting_structure": "a calculated one from the Alexandria database"}, "ground_state": {"method": "r²SCAN", "program": "dft", "energy_above_hull_meV_per_atom": 0, "band_gap_eV": 0.0, "band_gap_with_spin_orbit_eV": 0.0, "magnetic_order": "none"}, "notes_on_the_results": {"notes": ["HSE06 with spin–orbit coupling wasn't run, since so plain a metal would have no gap with it either."]}, "run_times": {"this_property": ["HSE06 single point with band energies (18 atoms, 60 k-points, bands at 12 k-points): 76 s on 16 vCPUs (AMD EPYC)."]}}